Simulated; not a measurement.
{"formula": "Mg4Se3S", "space_group": "Pmn2_1", "property": "point defect", "of": {"defect": "F on Se's site", "site": ["Se", "4b", 0.2492, 0.3322, 0.1167]}, "method": {"name": "HSE06 supercell at one k-point, with the atoms held where r²SCAN+rVV10 left them after a search in PBEsol, and corrected for its size", "program": "VASP 6.6.1, with our DFT code for the band gap and the permittivities, and pydefect 0.10.1 for the correction", "known_error": "Twenty donors' levels were 0.13 eV from measured ones on average, but the eight deeper than 0.1 eV were 0.3 off and the worst 1.2."}, "notes": ["Charges from +1 to −1 were calculated, in a supercell of 48 atoms whose images lie 9.8 Å apart. There, at one mean-value k-point, away from Γ, VASP relaxed eleven defect structures with PBEsol, and then, with r²SCAN+rVV10, the best at each charge that the defect held. A relaxation stops, often at its first step in the second functional, once it is predicted to gain under 4 meV more in the first or 8 meV in the second, and that gain is counted. One that runs out of steps may have up to 50 meV left. The size correction (after Kumagai and Oba) uses a static permittivity of 6.4 to 7.0 by axis. Of two sites it is on the one that is lowest at a charge of +1, by 0.03 eV in PBEsol. Its other charges were started only there, and on another site its levels may differ.", "Only the nearest neighbours are listed, so longer bonds may be left out.", "The remaining notes are on the crystal's structure and ground state.", "The gap in r²SCAN+rVV10 is typically 20 to 30% too narrow, by our tests."], "caution": "Some of these results are doubtful; see the notes after them.", "structure": {"cell": {"a": 8.323, "b": 7.207, "c": 6.699}, "sites": [["Mg", "2a", 0, 0.1541, 0], ["Mg", "2a", 0, 0.8302, 0.4823], ["Mg", "4b", 0.2429, 0.6712, 0.0006], ["Se", "2a", 0, 0.163, 0.6161], ["Se", "4b", 0.2492, 0.3322, 0.1167], ["S", "2a", 0, 0.8316, 0.1162]], "relaxed_in": "r²SCAN+rVV10", "starting_structure": "a calculated one from the Alexandria database"}, "values": {"host_band_gap_eV": 3.86, "stable_charges": [1, 0, -1], "transition_levels": [{"charges": "+1/0", "above_valence_band_eV": 3.1, "below_conduction_band_eV": 0.76}, {"charges": "0/-1", "above_valence_band_eV": 3.34, "below_conduction_band_eV": 0.52}]}, "ground_state": {"method": "r²SCAN+rVV10", "program": "our DFT code", "energy_above_hull_meV_per_atom": 29, "magnetic_order": "none"}, "notes_on_the_results": {"notes": ["VASP then ran HSE06 on three of the defect's structures and on the perfect cell, with the atoms held. Those are the states that were stable in r²SCAN or might become so, and the hybrid hasn't tested any other charge. The valence-band top is the perfect cell's highest level, moved by r²SCAN's step from its k-point to the true top, and the gap of 3.9 eV is HSE06's by our DFT code.", "As the Fermi level rises through the gap, the defect's charge goes from +1 to 0, then −1. (+1/0) lies 3.10 eV above the valence-band top and 0.76 eV below the conduction-band bottom. (0/−1) lies 3.34 eV above the valence-band top and 0.52 eV below the conduction-band bottom.", "Counting from the valence-band top, the study from r²SCAN+rVV10's energies, in the same gap, has (+1/0) at 2.99 eV; (0/−1) at 3.37 eV.", "At a charge of +1, it has 3 Mg at 2.12 to 2.16 Å, where Se had 4 Mg at 2.56 Å (of which 1 Mg is now 3.94 Å away), and lies 0.6 Å off the site, and one Mg atom has moved 0.7 Å away from the defect's site. At a charge of 0, with one unpaired electron and 36% of the atoms' spin on one Mg and one F, it has 3 Mg at 2.08 to 2.10 Å, where Se had 4 Mg at 2.56 Å (of which 1 Mg is now 3.45 Å away), and lies 0.9 Å off the site. At a charge of −1, it has 3 Mg at 2.02 to 2.10 Å, where Se had 4 Mg at 2.56 Å (of which 1 Mg is now 3.52 Å away), and lies 1.4 Å off the site.", "The charge 0 is stable by only 0.12 eV, which is within this method's error, so it may not be stable at all. HSE06 often makes so wide a gap too narrow, by a few tenths of an eV or, in the widest, by over 2 eV, so levels may lie further from one edge or both than is given, and one just inside the true gap may be missed.", "The remaining notes are on the crystal's structure and ground state.", "Learned potentials relaxed some other structures of this formula and put them higher, and DFT didn't calculate them, so one may still be lower."]}, "run_times": {"this_property": ["Our DFT code, r²SCAN single point, 2 runs (16 atoms): 16 s (24 k-points) and 39 s (96 k-points) on 4 vCPUs (AMD EPYC).", "Our DFT code, r²SCAN single point with band energies (16 atoms, 24 k-points, bands at 72 k-points): 21 s on 16 vCPUs (AMD EPYC).", "Our DFT code, r²SCAN single point with band energies, 3 runs (16 atoms): from 16 s (24 k-points, bands at 5 k-points) to 25 s (54 k-points, bands at 4 k-points) on 4 vCPUs (AMD EPYC), summing to 60 s.", "Our DFT code, HSE06 single point (16 atoms, 3×3×3 k-mesh): 69 s on 16 vCPUs (AMD EPYC).", "Our DFT code, r²SCAN DFPT Γ-point phonons, permittivity and Born charges with their ground state (16 atoms, 24 k-points, further k-points of its own for the field's response): 83 s on 16 vCPUs (AMD EPYC).", "pydefect, finite-size charge corrections, 12 runs: 2 to 6 s each on 4 vCPUs, summing to 32 s.", "Its runs, timed or not, include those on the perfect crystal, and the semilocal search for the defect's structures."]}}